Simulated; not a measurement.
{"formula": "Tb2O2S", "space_group": "P-3m1", "property": "electronic permittivity and Born charges", "method": {"name": "HSE06 perturbation theory, with the ions held, on the structure from r²SCAN", "program": "our DFT code", "known_error": "In our tests of HSE06 on 19 crystals without moments, the electronic permittivity was typically 2% from the measured one, and at worst 35% too low, but no tested crystal had 4f in the core."}, "notes": ["The indices and the reflectance, at normal incidence, hold well below the gap and above the vibrations, and the polarisability is by Clausius and Mossotti's relation. A single permittivity is a mean over directions, and the single index and the reflectance follow from the mean electronic permittivity. The principal indices are listed lowest first, and the birefringence is their spread.", "Tensors have x along a and y in the plane of a and b, and a Born tensor is that of the atom at its site's listed position, with a row for each direction of the field.", "The structure's stability wasn't tested in HSE06.", "The remaining notes are on the crystal's structure and ground state.", "Tb is calculated as trivalent, with its 4f electrons held in the core, so their moment and levels are left out. Its PAW file is pslibrary's, regenerated with an added f projector that was set by agreement with VASP.", "Tb's filled 4f level can really lie above the anions' bands, and narrow the gap greatly.", "The gap in r²SCAN is usually too narrow, unless a real 4f level lies inside it."], "values": {"electronic_permittivity": 4.6, "refractive_index": 2.15, "principal_refractive_indices": [2.14, 2.148, 2.148], "birefringence": 0.008, "reflectance_below_the_gap": 0.133, "electronic_polarisability_Å3_per_formula_unit": 10.8, "electronic_permittivity_tensor": [[4.61, 0, 0], [0, 4.61, 0], [0, 0, 4.58]], "born_charges_e": [{"site": "Tb", "mean": 3.78, "tensor": [[3.73, 0, 0], [0, 3.73, 0], [0, 0, 3.89]]}, {"site": "O", "mean": -2.67, "tensor": [[-2.64, 0, 0], [0, -2.64, 0], [0, 0, -2.74]]}, {"site": "S", "mean": -2.23, "tensor": [[-2.19, 0, 0], [0, -2.19, 0], [0, 0, -2.3]]}]}, "structure": {"cell": {"a": 3.812, "c": 6.618}, "sites": [["Tb", "2d", "1/3", "2/3", 0.2827], ["O", "2d", "1/3", "2/3", 0.6289], ["S", "1a", 0, 0, 0]], "relaxed_in": "r²SCAN", "starting_structure": "a calculated one from the Materials Project"}, "ground_state": {"method": "r²SCAN", "program": "our DFT code", "energy_above_hull_meV_per_atom": 0, "magnetic_order_without_4f_moments": "none"}, "notes_on_the_results": {"notes": ["The field's first k-mesh was too coarse, so HSE06's response is from a finer one."]}, "run_times": {"this_property": ["Our DFT code, HSE06 single point (5 atoms, 36 k-points): 8 s on 16 vCPUs (Intel Xeon).", "Our DFT code, HSE06 DFPT permittivity and Born charges with their ground state, 2 runs (5 atoms): 53 s (36 k-points) and 6.0 min (144 k-points, 144-point k-mesh for the field's response in a reduced basis, 400-point k-mesh for the sum of the electric susceptibility, 32-point k-mesh for the exact exchange in that response) on 16 vCPUs (Intel Xeon).", "Together these used 1.9 vCPU-hours."]}}